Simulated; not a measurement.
{"formula": "C16H8Ag2F6N2O4", "space_group": "C2/c", "property": "refractive index and optical absorption", "method": {"name": "r²SCAN+rVV10 by independent particles, moved to HSE06's gap, without excitons, local fields, phonons or spin–orbit coupling", "program": "dft", "known_error": "In our tests on 54 crystals with direct gaps over 1.2 eV, it missed the refractive index measured below the gap by 3% on average, while Abbe numbers were about a quarter too high, and absorption near the edge was often only half the measured."}, "notes": ["Local fields would lower the index and the absorption most for light polarised perpendicular to its layers. In our tests on four layered semiconductors, that index less the one within the layers was 0.2 to 0.6 too high, so a large birefringence may be half the real one, and a small one many times too small or of the wrong sign.", "The onsets share the error of HSE06's gap. In our tests on 80 compounds of Cu or Ag, HSE06 missed the measured gap by 0.35 eV on average, and was usually too narrow.", "Coordinates of k are in the reciprocal axes of the conventional cell.", "The remaining notes are on the crystal's structure and ground state.", "r²SCAN+rVV10 puts Cu's and Ag's filled d levels too high, so such a compound's gap is typically 0.6 to 1.1 eV too narrow, and can close."], "structure": {"cell": {"a": 23.949, "b": 5.821, "c": 15.426, "beta": 130.68}, "sites": [["Ag", "8f", 0.1755, 0.2029, 0.1814], ["C", "8f", 0.0102, 0.3072, 0.0587], ["C", "8f", 0.0175, 0.1085, 0.1183], ["C", "8f", 0.0424, 0.0231, 0.3994], ["C", "8f", 0.0604, 0.4192, 0.5186], ["C", "8f", 0.1121, 0.1316, 0.4765], ["C", "8f", 0.1209, 0.3257, 0.5342], ["C", "8f", 0.151, 0.4096, 0.845], ["C", "8f", 0.1967, 0.2976, 0.8174], ["O", "8f", 0.1914, 0.0861, 0.8074], ["O", "8f", 0.2341, 0.4351, 0.8105], ["N", "8f", 0.0688, 0.3897, 0.0751], ["H", "8f", 0.0371, 0.1298, 0.8546], ["H", "8f", 0.0714, 0.0293, 0.1782], ["H", "8f", 0.1585, 0.0628, 0.488], ["H", "8f", 0.1738, 0.4119, 0.592], ["F", "8f", 0.0785, 0.3612, 0.7628], ["F", "8f", 0.1577, 0.3625, 0.3549], ["F", "8f", 0.1718, 0.3251, 0.9436]], "relaxed_in": "r²SCAN+rVV10", "starting_structure": "a measured one from the Crystallography Open Database"}, "values": {"refractive_index_at_long_wavelengths": 1.85, "electronic_permittivity": 3.43, "refractive_index_at_589_nm": 1.99, "refractive_index_at_589_nm_by_polarisation": {"at 30° from c": 1.71, "at 11° from a": 2.07, "along b": 2.17}, "birefringence_at_long_wavelengths": 0.298, "birefringence_at_589_nm": 0.457, "abbe_number": null, "onset_of_direct_absorption_at_1_per_μm_eV": 2.4, "onset_above_band_gap_eV": 0.0, "onset_of_direct_absorption_at_10_per_μm_eV": 2.83, "direct_absorption_at_589_nm_per_μm": 0, "efficiency_of_an_ideal_solar_cell_0.5_μm_thick_by_direct_absorption_percent": 14.1}, "ground_state": {"method": "r²SCAN+rVV10", "program": "dft", "energy_above_hull_meV_per_atom": 271, "magnetic_order": "none"}, "notes_on_the_results": {"notes": ["Every transition is moved up by 0.97 eV, which makes the least direct gap 2.40 eV, as in HSE06. That is also its band gap.", "The transition across r²SCAN+rVV10's least direct gap, at the zone-boundary point k = (0.5, 0.5, 0), is weak: its Kane energy 2|p|²/m is 0.13 eV, as a mean over polarisations. Several states lie at each end, and the Kane energy is summed over those at one end. The first transition at that point whose mean Kane energy is 1 eV or more lies 1.55 eV higher.", "Some polarisation reaches 1 per μm at 2.40 eV, and at 2.77 eV all of them do, a spread of 0.37 eV. The first polarisation lies along b and the last at 26° from c, 90° apart.", "Up to 9 eV, the mean ε₂, smoothed by 0.1 eV, has 7 peaks, of which the lowest in energy and the most prominent are 1.4 at 2.9 eV, 3.3 at 4.0 eV, 3.5 at 5.1 eV and 2.5 at 6.8 eV.", "The mean index rises by 0.0743 from 656 to 486 nm, for an Abbe number of 13.4, which doesn't count, since the crystal absorbs at or near those wavelengths.", "Sunlight (AM1.5G) offers 7.5 mA/cm² above the band gap of 2.40 eV, of which a film 500 nm thick on a mirror, with no reflection at its front, absorbs 7.3. With only the radiative loss of a perfect absorber with that gap, a film's efficiency would be 14.1%.", "The remaining notes are on the crystal's structure and ground state.", "Its volume ends 5% smaller than in the measured structure from which it began. The calculation leaves out thermal and zero-point expansion."]}, "run_times": {"this_property": ["HSE06 single point with band energies (76 atoms, 16 k-points, bands at 4 k-points): 65 s on 32 vCPUs (AMD EPYC).", "r²SCAN+rVV10 single point with independent-particle optics (76 atoms, 24 k-points, 377 bands, k·p interpolation between the k-points): 91 s on 16 vCPUs (AMD EPYC).", "r²SCAN+rVV10 single point with independent-particle optics (76 atoms, 24 k-points, 1 k-point for the optics, 92 empty bands): 57 s on 16 vCPUs (AMD EPYC).", "Together these used 74 vCPU-minutes."]}}